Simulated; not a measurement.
{"formula": "Cr2Rh3Ir3", "space_group": "Pmmm", "property": "magnetic ground state among collinear orders", "method": {"name": "r²SCAN", "program": "dft", "known_error": "On metals of V to Ni other than oxides and halides in our tests, it told rightly whether a magnet has a net moment or is an antiferromagnet in 82 of 96, made strong magnets' net moments 14% too large on average, and gave moments to 13 of 22 that have no magnetic order. Its competing phases and elements may have used any of our builds. Put on one zero, their energies agreed within 0.13 meV per atom in nine of ten, but about one magnetic run in fifty ended in another state."}, "notes": ["The moments are spins alone, and a site's is that within a sphere whose radius is about 0.4 of its atom's shortest bond.", "A label such as Rh1 counts that element's sites, in the structure's order.", "The values with spin–orbit coupling rest on a further run, with no atom moved and the spins started along c. All the others leave it out.", "The polarisation is averaged over about 0.1 eV.", "Moments that are too large can reverse the polarisation's sign, as they do in iron.", "r²SCAN puts the magnetic metals Cr, Fe and Co too low in energy beside many of their compounds, so one that has been made can seem unstable, most of all where that element is among its competing phases.", "In our tests r²SCAN made most magnetic metals' net moments too large, a few by over half. A weak moment can be several times too large, and even a large one may not be real."], "caution": "Some of these results are doubtful; see the notes after them.", "values": {"magnetic_order": "ferromagnetic", "kind_of_order_is_decided_in_this_method": true, "net_moment_μB_per_formula_unit": 2.85, "magnetisation_T": 0.3, "site_moments_μB": {"Cr": 2.43, "Rh1": -0.35, "Rh2": -0.35, "Ir1": -0.37, "Ir2": -0.35, "Ir3": -0.35}, "spin_polarisation_at_fermi_level_percent": 37, "with_spin_orbit": {"sizes_of_spin_moments_μB": {"Cr": 2.45, "Rh": 0.34, "Ir": 0.36}, "net_spin_moment_μB_per_formula_unit": 2.86}, "without_it_on_the_same_k_points": {"sizes_of_spin_moments_μB": {"Cr": 2.45, "Rh": 0.35, "Ir": 0.37}, "net_spin_moment_μB_per_formula_unit": 2.81}, "list_of_orders": [{"order": "parallel spins", "energy_meV_per_magnetic_atom": 0}, {"order": "spins opposed in all of the Cr–Cr pairs at 3.79 Å", "energy_meV_per_magnetic_atom": 13.9}, {"order": "spins opposed in 1/6 of the Cr–Cr pairs at 3.79 Å", "energy_meV_per_magnetic_atom": 45}, {"order": "spins opposed in 5/6 of the Cr–Cr pairs at 3.79 Å", "energy_meV_per_magnetic_atom": 88}]}, "structure": {"cell": {"a": 3.791, "b": 3.803, "c": 7.567}, "sites": [["Cr", "2q", 0, 0, 0.2502], ["Rh", "1e", 0, 0.5, 0], ["Rh", "2t", 0.5, 0.5, 0.2497], ["Ir", "1b", 0.5, 0, 0], ["Ir", "1d", 0.5, 0, 0.5], ["Ir", "1g", 0, 0.5, 0.5]], "relaxed_in": "r²SCAN", "starting_structure": "a calculated one from the Alexandria database"}, "ground_state": {"method": "r²SCAN", "program": "dft", "energy_above_hull_meV_per_atom": 2}, "notes_on_the_results": {"notes": ["By their coarse meshes of k-points, the list's energies can be several meV off.", "The opposed moments on Rh and Ir are too small to count in the order's name, and over 0.5 μB they would make it ferrimagnetic.", "This is the lowest state found from 18 collinear starts. The list's distances and energies, per Cr, are from rougher runs with fewer k-points, on the structure relaxed from parallel spins. With the two compared states relaxed and with the full k-points, the best other state lies 30 meV per Cr higher. The list leaves out further states, from +67 up."]}}